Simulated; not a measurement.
{"formula": "RhZr3S6", "space_group": "R-3", "property": "magnetic ground state among collinear orders", "method": {"name": "r²SCAN", "program": "dft", "known_error": "On metals with no moment on V to Ni or in an f shell in our tests, it told rightly whether a magnet has a net moment or is an antiferromagnet in 4 of 7, gave moments to 7 of 18 that have no magnetic order, and made weak magnets' moments several times too large. Its competing phases and elements may have used any of our builds. Put on one zero, their energies agreed within 0.13 meV per atom in nine of ten, but about one magnetic run in fifty ended in another state."}, "notes": ["The moments are spins alone, and a site's is that within a sphere whose radius is about 0.4 of its atom's shortest bond.", "r²SCAN can give a metal moments that are too large, or that the real one lacks, and can choose the wrong order."], "caution": "Some of these results are doubtful; see the notes after them.", "structure": {"cell": {"a": 6.255, "c": 17.584}, "sites": [["Rh", "3a", 0, 0, 0], ["Zr", "3b", 0, 0, 0.5], ["Zr", "6c", 0, 0, 0.1737], ["S", "18f", 0.0053, 0.3269, 0.0805]], "relaxed_in": "r²SCAN", "starting_structure": "a calculated one from the Alexandria database"}, "values": {"magnetic_order": "antiferromagnetic", "kind_of_order_is_decided_in_this_method": true, "net_moment_μB_per_formula_unit": 0.0, "site_moments_μB": {"Rh": [0.52, -0.52]}, "list_of_orders": [{"order": "the ground state's order (spins opposed in none of the Rh–Rh pairs at 6.26 Å and all at 6.88 Å)", "energy_meV_per_magnetic_atom": -7.4}, {"order": "parallel spins", "energy_meV_per_magnetic_atom": 0}, {"order": "spins opposed in 2/3 of the Rh–Rh pairs at 6.26 Å and 1/3 at 6.88 Å", "energy_meV_per_magnetic_atom": 0.1}, {"order": "no moments", "energy_meV_per_magnetic_atom": 8.4}]}, "ground_state": {"method": "r²SCAN", "program": "dft", "energy_above_hull_meV_per_atom": 40}, "notes_on_the_results": {"notes": ["By their coarse meshes of k-points, the list's energies can be several meV off.", "Spins are parallel out to 6.26 Å, and opposed in all of the Rh–Rh pairs at 6.88 Å and in all at 9.30 Å. The spins form alternating (001) layers, 5.9 Å apart.", "This is the lowest state found from seven collinear starts. The list's distances and energies, per Rh, are from rougher runs with fewer k-points, on the structure relaxed from parallel spins. With the full k-points, and relaxed only where that promised a gain, this state lies 5.9 meV per Rh below parallel spins. Relaxing this order promised next to no gain, so its structure is the one to which the parallel start relaxed. The list leaves out further states, from +14.7 up.", "The ground state leaves out spin–orbit coupling, which is strong on Rh, and can change or remove the moments, and with them the order and any gap."]}}